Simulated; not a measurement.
{"material": "monolayer ZrNCl on TaN(100)", "family": "contacts to monolayer semiconductors", "design": {"channel": "ZrNCl", "contact": "TaN", "face": null}, "system": "monolayer ZrNCl on TaN(100)", "channel": "ZrNCl", "contact": "TaN", "contact_structure": "rock salt", "contact_face": "(100)", "method": "One unstrained sheet on a slab of the contact, relaxed in r²SCAN+rVV10 by our DFT code, with 0.1 eV of Gaussian smearing, from a structure that the learned potential PET-MAD had chosen and relaxed. The free sheet's HSE06 band edges, with spin–orbit shifts from r²SCAN in VASP, are placed by the electrostatic potential at the sheet's innermost atoms. The values are the cells' weighted mean.", "check_against_measurements": {"summary": "Against published spectra of 18 monolayers on clean conductors (such as those of Bruix et al.), hole barriers were 0.20 eV off (root mean square, and 0.64 at worst), and the change from one channel to another 0.13 eV off, while three monolayer transistors' electron barriers (Xing et al. and Liu et al.) were 0.16 to 0.63 eV under the calculated ones. The change from one contact to another is much less sure: in those spectra it was 0.23 eV off, no better than predicting no change (0.20), and in devices, mostly of thicker flakes that were calculated as one sheet, it was 0.34 eV off against 0.42, a gain that rests on one laboratory's series, with only 5 of 14 large calculated changes measured at half their size or more. One more measured contact gave no result, as its relaxation didn't settle. A later comparison, with one spectrum each of MoSSe, WSSe, PtTe₂, phosphorene, arsenene and PbI₂ (such as that of Sakano et al.), was worse: their hole barriers were 0.38 eV off (0.73 for phosphorene), and a change of channel 0.41 eV, against 0.73 for predicting none. Beyond those, only the dichalcogenides of Mo and W, PtSe₂, InSe and GaSe were compared. The other properties, the metallic compounds and most of the other contacts weren't.", "properties": {"electron barrier": {"bar": "missed, with an error of 0.23 eV in a change of contact in spectra, against 0.20 for predicting no change, though it met the bar in devices and, over all the spectra, for a change of channel", "least_change_taken_as_resolved": "0.45 eV"}, "hole barrier": {"bar": "missed, with an error of 0.23 eV in a change of contact in spectra, against 0.20 for predicting no change, though it met the bar in devices and, over all the spectra, for a change of channel", "least_change_taken_as_resolved": "0.45 eV"}}, "failed": {"a barrier's change between two contacts, against spectra": "an error in a change of 0.23 eV, against a bar of 0.40 and 0.20 for predicting no change, though it beat that against devices"}}, "limits": "This is an ideal, clean and static contact to an undoped sheet, unlike a metal that is evaporated straight onto one. The free sheet's edges are moved rigidly, which leaves out the contact's screening of the gap and the mixing of their states. Barriers read from transistors can be far lower. Only pure Fe, Co and Ni have spin, and no charge density wave is looked for, though a contact's free top layer can relax into one. The sheet can shift one thin slab's work function by up to about 0.3 eV.", "caution": "Some of these results are doubtful; see the notes after them.", "definitions": "The electron barrier is the sheet's conduction edge less the Fermi level, and the hole barrier the Fermi level less its valence edge. The spacing is between the two facing planes of atoms. The work of separation parts the two without letting either relax.", "free_sheet": {"structure": "β", "lattice_A": [3.604, 3.604], "ionisation_energy_eV": 7.379, "electron_affinity_eV": 4.498}, "values": {"electron_barrier_eV": -0.181, "hole_barrier_eV": 3.063, "work_function_of_slab_underside_eV": 3.044, "vacuum_level_change_on_adding_sheet_eV": 1.45, "rigid_work_of_separation_J_per_m2": 1.284, "spacing_between_outer_planes_A": 2.639}, "cells": [{"contact_thickness": "4 planes", "contact_strains": [0.0061, -0.0319], "area_A2": 56.23, "weight": 0.5, "values": {"electron_barrier_eV": -0.114, "hole_barrier_eV": 2.995, "work_function_of_slab_underside_eV": 3.035, "vacuum_level_change_on_adding_sheet_eV": 1.515, "rigid_work_of_separation_J_per_m2": 1.173, "spacing_between_outer_planes_A": 2.625}, "largest_force_eV_per_A": 0.022, "structure_from_learned_potential": {"cell_A": [[0.0, 6.242, 0.0], [-9.009, -3.121, 0.0], [0.0, 0.0, 30.033]], "symbols": ["Zr", "Zr", "N", "N", "Cl", "Cl", "Zr", "Zr", "N", "N", "Cl", "Cl", "Zr", "Zr", "N", "N", "Cl", "Cl", "Zr", "Zr", "N", "N", "Cl", "Cl", "Zr", "Zr", "N", "N", "Cl", "Cl", "Ta", "Ta", "Ta", "Ta", "Ta", "Ta", "N", "N", "N", "N", "N", "N", "Ta", "Ta", "Ta", "Ta", "Ta", "Ta", "N", "N", "N", "N", "N", "N", "Ta", "Ta", "Ta", "Ta", "Ta", "Ta", "N", "N", "N", "N", "N", "N", "Ta", "Ta", "Ta", "Ta", "Ta", "Ta", "N", "N", "N", "N", "N", "N"], "positions_A": [[-7.511, 4.11, 21.236], [-5.723, 5.156, 18.641], [-7.512, 4.1, 19.033], [-5.718, 5.159, 20.768], [-7.516, 6.193, 23.033], [-7.512, 6.199, 16.798], [-3.912, 4.116, 21.232], [-2.121, 5.154, 18.632], [-3.93, 4.114, 19.016], [-2.119, 5.155, 20.764], [-3.914, 6.196, 23.03], [-3.816, 6.206, 16.702], [-5.703, 7.238, 21.232], [-3.896, 8.276, 18.632], [-5.692, 7.24, 19.014], [-3.896, 8.276, 20.764], [-5.711, 9.314, 23.029], [-5.774, 9.324, 16.661], [-0.309, 4.118, 21.233], [1.496, 5.146, 18.634], [-0.323, 4.119, 19.014], [1.497, 5.142, 20.766], [-0.31, 6.193, 23.029], [-0.246, 6.203, 16.661], [-2.101, 7.237, 21.232], [-0.294, 8.277, 18.642], [-2.086, 7.234, 19.017], [-0.297, 8.28, 20.768], [-2.108, 9.317, 23.03], [-2.2, 9.326, 16.705], [-0.008, -0.024, 13.826], [-3.105, -0.018, 13.805], [-6.024, -0.018, 13.779], [-0.02, 3.103, 13.779], [-2.933, 3.1, 13.803], [-6.028, 3.098, 13.825], [-7.523, -1.561, 14.084], [-1.513, 1.499, 14.072], [-4.518, 1.579, 14.073], [-7.523, 1.519, 14.088], [-1.518, 4.7, 14.072], [-4.521, 4.621, 14.07], [-7.508, 1.56, 11.84], [-1.502, 4.681, 11.84], [-4.505, -1.56, 11.84], [-7.508, -1.56, 11.84], [-1.502, 1.56, 11.84], [-4.505, 1.56, 11.84], [-6.006, 3.121, 11.561], [0.0, 0.0, 11.561], [-3.003, 0.0, 11.561], [-6.006, 0.0, 11.561], [0.0, 3.121, 11.561], [-3.003, 3.121, 11.561], [-6.006, 0.0, 9.304], [0.0, 3.121, 9.304], [-3.003, 3.121, 9.304], [-6.006, 3.121, 9.304], [0.0, 0.0, 9.304], [-3.003, 0.0, 9.304], [-4.505, 1.56, 9.572], [-7.508, 1.56, 9.572], [-1.502, 4.681, 9.572], [-4.505, -1.56, 9.572], [-7.508, -1.56, 9.572], [-1.502, 1.56, 9.572], [-4.505, -1.56, 7.366], [-7.508, -1.56, 7.366], [-1.502, 1.56, 7.366], [-4.505, 1.56, 7.366], [-7.508, 1.56, 7.366], [-1.502, 4.681, 7.366], [-3.003, 0.0, 7.0], [-6.006, 0.0, 7.0], [0.0, 3.121, 7.0], [-3.003, 3.121, 7.0], [-6.006, 3.121, 7.0], [0.0, 0.0, 7.0]]}, "structure_after_dft": {"cell_A": [[0.0, 6.242, 0.0], [-9.009, -3.121, 0.0], [0.0, 0.0, 30.033]], "symbols": ["Zr", "Zr", "N", "N", "Cl", "Cl", "Zr", "Zr", "N", "N", "Cl", "Cl", "Zr", "Zr", "N", "N", "Cl", "Cl", "Zr", "Zr", "N", "N", "Cl", "Cl", "Zr", "Zr", "N", "N", "Cl", "Cl", "Ta", "Ta", "Ta", "Ta", "Ta", "Ta", "N", "N", "N", "N", "N", "N", "Ta", "Ta", "Ta", "Ta", "Ta", "Ta", "N", "N", "N", "N", "N", "N", "Ta", "Ta", "Ta", "Ta", "Ta", "Ta", "N", "N", "N", "N", "N", "N", "Ta", "Ta", "Ta", "Ta", "Ta", "Ta", "N", "N", "N", "N", "N", "N"], "positions_A": [[-7.512, 4.126, 21.132], [-5.72, 5.171, 18.574], [-7.512, 4.121, 18.941], [-5.712, 5.173, 20.692], [-7.511, 6.212, 22.936], [-7.512, 6.238, 16.664], [-3.91, 4.131, 21.128], [-2.119, 5.172, 18.559], [-3.928, 4.133, 18.929], [-2.109, 5.172, 20.687], [-3.91, 6.213, 22.935], [-3.766, 6.238, 16.6], [-5.708, 7.252, 21.125], [-3.892, 8.293, 18.56], [-5.695, 7.254, 18.913], [-3.903, 8.293, 20.687], [-5.709, 9.329, 22.934], [-5.778, 9.353, 16.577], [-0.307, 4.132, 21.125], [1.499, 5.163, 18.555], [-0.321, 4.133, 18.913], [1.499, 5.165, 20.685], [-0.305, 6.208, 22.934], [-0.234, 6.233, 16.576], [-2.105, 7.252, 21.128], [-0.291, 8.292, 18.574], [-2.087, 7.254, 18.929], [-0.3, 8.294, 20.692], [-2.103, 9.334, 22.935], [-2.248, 9.359, 16.6], [-0.036, -0.004, 13.874], [-3.082, -0.006, 13.86], [-6.047, -0.004, 13.817], [0.041, 3.12, 13.817], [-2.925, 3.121, 13.86], [-5.97, 3.118, 13.874], [-7.509, -1.597, 14.107], [-1.499, 1.541, 14.106], [-4.508, 1.575, 14.106], [-7.507, 1.592, 14.108], [-1.498, 4.697, 14.109], [-4.509, 4.66, 14.109], [-7.508, 1.56, 11.9], [-1.502, 4.681, 11.9], [-4.505, -1.56, 11.9], [-7.508, -1.56, 11.9], [-1.502, 1.56, 11.9], [-4.505, 1.56, 11.9], [-6.006, 3.121, 11.622], [0.0, 0.0, 11.622], [-3.003, 0.0, 11.622], [-6.006, 0.0, 11.622], [0.0, 3.121, 11.622], [-3.003, 3.121, 11.622], [-6.006, 0.0, 9.355], [0.0, 3.121, 9.355], [-3.003, 3.121, 9.355], [-6.006, 3.121, 9.355], [0.0, 0.0, 9.355], [-3.003, 0.0, 9.355], [-4.505, 1.56, 9.594], [-7.508, 1.56, 9.594], [-1.502, 4.681, 9.594], [-4.505, -1.56, 9.594], [-7.508, -1.56, 9.594], [-1.502, 1.56, 9.594], [-4.505, -1.56, 7.437], [-7.508, -1.56, 7.437], [-1.502, 1.56, 7.437], [-4.505, 1.56, 7.437], [-7.508, 1.56, 7.437], [-1.502, 4.681, 7.437], [-3.003, 0.0, 7.035], [-6.006, 0.0, 7.035], [0.0, 3.121, 7.035], [-3.003, 3.121, 7.035], [-6.006, 3.121, 7.035], [0.0, 0.0, 7.035]]}}, {"contact_thickness": "5 planes", "contact_strains": [0.0061, -0.0319], "area_A2": 56.23, "weight": 0.5, "values": {"electron_barrier_eV": -0.249, "hole_barrier_eV": 3.13, "work_function_of_slab_underside_eV": 3.054, "vacuum_level_change_on_adding_sheet_eV": 1.385, "rigid_work_of_separation_J_per_m2": 1.396, "spacing_between_outer_planes_A": 2.654}, "largest_force_eV_per_A": 0.009, "structure_from_learned_potential": {"cell_A": [[0.0, 6.242, 0.0], [-9.009, -3.121, 0.0], [0.0, 0.0, 32.257]], "symbols": ["Zr", "Zr", "N", "N", "Cl", "Cl", "Zr", "Zr", "N", "N", "Cl", "Cl", "Zr", "Zr", "N", "N", "Cl", "Cl", "Zr", "Zr", "N", "N", "Cl", "Cl", "Zr", "Zr", "N", "N", "Cl", "Cl", "Ta", "Ta", "Ta", "Ta", "Ta", "Ta", "N", "N", "N", "N", "N", "N", "Ta", "Ta", "Ta", "Ta", "Ta", "Ta", "N", "N", "N", "N", "N", "N", "Ta", "Ta", "Ta", "Ta", "Ta", "Ta", "N", "N", "N", "N", "N", "N", "Ta", "Ta", "Ta", "Ta", "Ta", "Ta", "N", "N", "N", "N", "N", "N", "Ta", "Ta", "Ta", "Ta", "Ta", "Ta", "N", "N", "N", "N", "N", "N"], "positions_A": [[-13.508, 0.993, 23.462], [-11.724, 2.042, 20.87], [-13.51, 0.981, 21.253], [-11.717, 2.045, 22.991], [-13.513, 3.077, 25.257], [-13.511, 3.084, 19.003], [-9.909, 1.007, 23.454], [-8.117, 2.047, 20.857], [-9.925, 1.009, 21.227], [-8.116, 2.046, 22.985], [-9.912, 3.083, 25.253], [-9.797, 3.102, 18.882], [-11.699, 4.125, 23.456], [-9.893, 5.168, 20.858], [-11.684, 4.126, 21.227], [-9.894, 5.168, 22.985], [-11.709, 6.198, 25.253], [-11.768, 6.215, 18.879], [-6.308, 1.003, 23.457], [-4.501, 2.028, 20.863], [-6.325, 1.004, 21.228], [-4.5, 2.023, 22.989], [-6.308, 3.077, 25.253], [-6.244, 3.087, 18.88], [-8.098, 4.127, 23.455], [-6.287, 5.163, 20.87], [-8.084, 4.128, 21.228], [-6.294, 5.165, 22.992], [-8.106, 6.204, 25.254], [-8.212, 6.212, 18.883], [-0.115, -0.002, 16.078], [-2.944, -0.045, 16.04], [-6.063, 0.028, 16.041], [0.117, 3.102, 16.076], [-3.062, 3.142, 16.094], [-5.944, 3.074, 16.092], [-7.489, -1.642, 16.177], [-1.512, 1.624, 16.178], [-4.468, 1.488, 16.197], [-7.528, 1.63, 16.196], [-1.477, 4.593, 16.197], [-4.534, 4.735, 16.193], [-7.508, 1.56, 13.849], [-1.502, 4.681, 13.849], [-4.505, -1.56, 13.849], [-7.508, -1.56, 13.849], [-1.502, 1.56, 13.849], [-4.505, 1.56, 13.849], [-6.006, 3.121, 14.058], [0.0, 0.0, 14.058], [-3.003, 0.0, 14.058], [-6.006, 0.0, 14.058], [0.0, 3.121, 14.058], [-3.003, 3.121, 14.058], [-6.006, 0.0, 11.856], [0.0, 3.121, 11.856], [-3.003, 3.121, 11.856], [-6.006, 3.121, 11.856], [0.0, 0.0, 11.856], [-3.003, 0.0, 11.856], [-4.505, 1.56, 11.539], [-7.508, 1.56, 11.539], [-1.502, 4.681, 11.539], [-4.505, -1.56, 11.539], [-7.508, -1.56, 11.539], [-1.502, 1.56, 11.539], [-4.505, -1.56, 9.306], [-7.508, -1.56, 9.306], [-1.502, 1.56, 9.306], [-4.505, 1.56, 9.306], [-7.508, 1.56, 9.306], [-1.502, 4.681, 9.306], [-3.003, 0.0, 9.594], [-6.006, 0.0, 9.594], [0.0, 3.121, 9.594], [-3.003, 3.121, 9.594], [-6.006, 3.121, 9.594], [0.0, 0.0, 9.594], [-3.003, 3.121, 7.372], [-6.006, 3.121, 7.372], [0.0, 0.0, 7.372], [-3.003, 0.0, 7.372], [-6.006, 0.0, 7.372], [0.0, 3.121, 7.372], [-1.502, 4.681, 7.0], [-4.505, -1.56, 7.0], [-7.508, -1.56, 7.0], [-1.502, 1.56, 7.0], [-4.505, 1.56, 7.0], [-7.508, 1.56, 7.0]]}, "structure_after_dft": {"cell_A": [[0.0, 6.242, 0.0], [-9.009, -3.121, 0.0], [0.0, 0.0, 32.257]], "symbols": ["Zr", "Zr", "N", "N", "Cl", "Cl", "Zr", "Zr", "N", "N", "Cl", "Cl", "Zr", "Zr", "N", "N", "Cl", "Cl", "Zr", "Zr", "N", "N", "Cl", "Cl", "Zr", "Zr", "N", "N", "Cl", "Cl", "Ta", "Ta", "Ta", "Ta", "Ta", "Ta", "N", "N", "N", "N", "N", "N", "Ta", "Ta", "Ta", "Ta", "Ta", "Ta", "N", "N", "N", "N", "N", "N", "Ta", "Ta", "Ta", "Ta", "Ta", "Ta", "N", "N", "N", "N", "N", "N", "Ta", "Ta", "Ta", "Ta", "Ta", "Ta", "N", "N", "N", "N", "N", "N", "Ta", "Ta", "Ta", "Ta", "Ta", "Ta", "N", "N", "N", "N", "N", "N"], "positions_A": [[-13.516, 1.009, 23.399], [-11.722, 2.052, 20.856], [-13.516, 1.008, 21.196], [-11.716, 2.056, 22.964], [-13.514, 3.096, 25.205], [-13.524, 3.125, 18.836], [-9.914, 1.015, 23.397], [-8.117, 2.055, 20.847], [-9.926, 1.019, 21.187], [-8.111, 2.054, 22.961], [-9.913, 3.095, 25.204], [-9.794, 3.118, 18.834], [-11.714, 4.136, 23.393], [-9.9, 5.176, 20.847], [-11.705, 4.134, 21.17], [-9.908, 5.175, 22.961], [-11.713, 6.213, 25.203], [-11.782, 6.233, 18.826], [-6.309, 1.015, 23.394], [-4.506, 2.044, 20.833], [-6.321, 1.012, 21.172], [-4.505, 2.047, 22.956], [-6.307, 3.091, 25.204], [-6.244, 3.112, 18.827], [-8.109, 4.136, 23.398], [-6.295, 5.172, 20.857], [-8.097, 4.139, 21.189], [-6.304, 5.176, 22.966], [-8.108, 6.216, 25.205], [-8.23, 6.22, 18.834], [-0.213, -0.02, 16.205], [-2.947, -0.06, 16.142], [-6.06, 0.06, 16.144], [0.212, 3.138, 16.205], [-2.97, 3.236, 16.185], [-6.039, 3.001, 16.185], [-7.505, -1.649, 16.152], [-1.503, 1.649, 16.152], [-4.448, 1.576, 16.153], [-7.558, 1.658, 16.228], [-1.453, 4.581, 16.228], [-4.559, 4.664, 16.154], [-7.508, 1.56, 13.881], [-1.502, 4.681, 13.881], [-4.505, -1.56, 13.881], [-7.508, -1.56, 13.881], [-1.502, 1.56, 13.881], [-4.505, 1.56, 13.881], [-6.006, 3.121, 14.118], [0.0, 0.0, 14.118], [-3.003, 0.0, 14.118], [-6.006, 0.0, 14.118], [0.0, 3.121, 14.118], [-3.003, 3.121, 14.118], [-6.006, 0.0, 11.908], [0.0, 3.121, 11.908], [-3.003, 3.121, 11.908], [-6.006, 3.121, 11.908], [0.0, 0.0, 11.908], [-3.003, 0.0, 11.908], [-4.505, 1.56, 11.561], [-7.508, 1.56, 11.561], [-1.502, 4.681, 11.561], [-4.505, -1.56, 11.561], [-7.508, -1.56, 11.561], [-1.502, 1.56, 11.561], [-4.505, -1.56, 9.348], [-7.508, -1.56, 9.348], [-1.502, 1.56, 9.348], [-4.505, 1.56, 9.348], [-7.508, 1.56, 9.348], [-1.502, 4.681, 9.348], [-3.003, 0.0, 9.605], [-6.006, 0.0, 9.605], [0.0, 3.121, 9.605], [-3.003, 3.121, 9.605], [-6.006, 3.121, 9.605], [0.0, 0.0, 9.605], [-3.003, 3.121, 7.427], [-6.006, 3.121, 7.427], [0.0, 0.0, 7.427], [-3.003, 0.0, 7.427], [-6.006, 0.0, 7.427], [0.0, 3.121, 7.427], [-1.502, 4.681, 7.024], [-4.505, -1.56, 7.024], [-7.508, -1.56, 7.024], [-1.502, 1.56, 7.024], [-4.505, 1.56, 7.024], [-7.508, 1.56, 7.024]]}}], "notes_on_the_results": {"notes": ["in the slab's own method the sheet's conduction edge lies at −0.44 eV from the Fermi level, so with 0.1 eV of smearing electrons enter that band and hold the Fermi level there; the electron barrier uses HSE06's edge with its spin–orbit shift, which lies at +0.26 eV from that one", "the sheet is chemically bound, by over 1 J/m², so mixed states may lie in its gap, and the barriers only say where the free sheet's edges would lie"]}, "run_times": ["starting structure from the learned potential PET-MAD, 2 runs (78 to 90 atoms): 64 to 75 s each on 16 vCPUs (AMD EPYC).", "r²SCAN+rVV10 relaxation in our DFT code, 2 runs (78 to 90 atoms): 639 to 1,461 s each on 16 vCPUs (Intel Xeon).", "r²SCAN+rVV10 single point in our DFT code, 2 runs (78 to 90 atoms): 67 to 88 s each on 60 vCPUs (AMD EPYC, Intel Xeon).", "r²SCAN+rVV10 single points on the whole and its two parts in our DFT code, 2 runs (78 to 90 atoms): 193 to 225 s each on 16 vCPUs (Intel Xeon)."]}